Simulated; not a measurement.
{"formula": "CaTiF6", "space_group": "Fm-3m", "property": "effective masses", "method": {"name": "r²SCAN without spin–orbit coupling or phonons, as the bare bands' conductivity masses, averaged over each edge's carriers at 300 K", "program": "The DFT code and BoltzTraP2 26.3.1"}, "notes": ["The distance to the next band is the least at one k-point, among the states within 0.1 eV of the edge.", "The remaining notes are on the crystal's structure and ground state.", "A measured crystal that otherwise matches it is reported with a distortion to a lower symmetry, which the calculated one lacks.", "The gap of a halide in r²SCAN is typically 25 to 35% too narrow, by our tests."], "caution": "Some of these results are doubtful; see the notes after them.", "structure": {"cell": {"a": 8.241}, "sites": [["Ca", "4a", 0, 0, 0], ["Ti", "4b", 0.5, 0.5, 0.5], ["F", "24e", 0.2731, 0, 0]], "relaxed_in": "r²SCAN", "starting_structure": "a calculated one from the Alexandria database"}, "values": {"electron_mass_mₑ": 7.8, "electron_density_of_states_mass_mₑ": 24, "effective_density_of_conduction_states_at_300_K_per_cm3": 3e+21, "conduction_bottom_at": "Γ", "distance_to_the_next_conduction_band_eV": 0.0, "hole_mass_mₑ": 5.9, "hole_density_of_states_mass_mₑ": 22, "effective_density_of_valence_states_at_300_K_per_cm3": 2.6e+21, "valence_top_at": "Γ", "distance_to_the_next_valence_band_eV": 0.0}, "ground_state": {"method": "r²SCAN", "program": "dft", "energy_above_hull_meV_per_atom": 0, "magnetic_order": "none"}, "notes_on_the_results": {"notes": ["Three bands meet at the conduction bottom, to within 5 meV.", "Three bands meet at the valence top, to within 5 meV."], "on_the_method": {"known_error": "We have no test on bands as narrow as its electrons' and holes', whose masses depend strongly on the functional, and whose real carriers often hop as small polarons."}}, "run_times": {"this_property": ["r²SCAN single point with band energies, 4 runs (8 atoms, 4×4×4 k-mesh): from 8 s (bands at 20 k-points) to 15 s (bands at 104 k-points) on 4 vCPUs (Intel Xeon), summing to 42 s.", "r²SCAN single point with band energies, 2 runs (8 atoms, 4×4×4 k-mesh, bands at 320 k-points): 8 to 10 s each on 16 vCPUs (Intel Xeon).", "BoltzTraP2, band interpolation and Boltzmann transport (8 atoms, 7 bands, 143 irreducible k-points): 7 s on 4 vCPUs (AMD EPYC).", "Together these used 8.1 vCPU-minutes."]}}